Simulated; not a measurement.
{"formula": "Ca4Rh3H12", "space_group": "Im-3m", "property": "optical response and colour of a metal", "method": {"name": "r²SCAN", "program": "dft", "known_error": "In our tests on 21 metals, its reflectance near 633 nm missed the measured one by 4 percentage points in the median, but by 19 to 28 in copper, TiN and AuAl₂, and in an earlier test by 38 in VN."}, "notes": ["The spectrum is that of independent particles, without local fields or spin–orbit coupling. The free electrons' damping isn't calculated, but taken as 0.1 eV. The transitions between bands are smeared by 0.1 eV, and their lifetimes, which would smooth peaks and dips, are left out.", "A reflectance is a flat surface's at normal incidence, and the colour is that of its mirror reflection in daylight. They and ε are means over polarisations. The film is free-standing and has that mean ε, and the sunlight is AM1.5G. The sphere is far smaller than the wavelength, and a value for a range is a mean over photon energy. The dip is the lowest clear local minimum from 390 to 750 nm, and its place is only rough.", "The lowest plasmon is taken as the first energy at which ε₁ rises through zero with an ε₂ under 2, or under 5 if that zero is sharp. The strongest peak of energy loss can lie far higher."], "structure": {"cell": {"a": 7.26}, "sites": [["Ca", "8c", 0.25, 0.25, 0.25], ["Rh", "6b", 0, 0.5, 0.5], ["H", "12d", 0.25, 0, 0.5], ["H", "12e", 0.2669, 0, 0]], "relaxed_in": "r²SCAN", "starting_structure": "a calculated one from the Materials Project"}, "values": {"unscreened_plasma_energy_of_free_electrons_eV": 4.76, "lowest_plasmon_eV": 2.37, "interband_onset_eV": null, "width_of_clear_window_above_plasmon_eV": 0.95, "reflectance_percent": {"450 nm": 3, "550 nm": 47, "633 nm": 76, "650 nm": 78}, "permittivity_at_633_nm": {"ε1": -2.9, "ε2": 0.91}, "dip_in_reflectance": {"wavelength_nm": 480, "reflectance_percent": 1}, "interband_ε2": {"0.5 eV": 29, "0.75 eV": 6.6, "1 eV": 2.6, "1.25 eV": 1.4, "1.5 eV": 1.5, "2 eV": 0.56, "3 eV": 0.71, "5 eV": 4.3}, "plasmonic_quality_−ε1/ε2_at_633_nm": 3.1, "colour_CIELAB": {"L*": 73, "a*": 22, "b*": 88, "C*": 90}, "sunlight_absorbed_by_an_opaque_piece_percent": 35, "daylight_through_a_10_nm_film_percent": 92, "absorption_of_a_small_sphere_in_water_um2_per_um3": {"400 to 700 nm": 39, "700 to 1350 nm": 14}, "mean_interband_ε2_from_800_to_2500_nm": 5.5}, "ground_state": {"method": "r²SCAN", "program": "dft", "energy_above_hull_meV_per_atom": 0, "magnetic_order": "none"}, "notes_on_the_results": {"notes": ["With the transitions between bands, the lowest plasmon lies at 2.37 eV, where the mean ε₁ rises through zero and ε₂, with the free electrons' part, is 0.54.", "Up to 8 eV, the mean ε₂ of the transitions between bands has a local peak of 6.7 at 5.6 eV. It is already over 1 at 0.3 eV, the lowest energy that is looked at, so no onset is given. But it falls under 1 higher up. Counting only energies below 5 eV, it stays there longest from 1.73 eV, and that stretch ends at 3.32 eV. It stays under 1 from the plasmon up to 3.32 eV, which is a clear window of 0.95 eV.", "Between 0.5 and 5 eV, a small sphere of it in water absorbs with its most prominent peak at 1.90 eV, where its cross-section for each volume is 193 μm² per μm³ and ε is −3.4 + 1.0i. The sphere's plasmon needs ε₁ near −3.5 and a small ε₂."]}, "run_times": {"this_property": ["r²SCAN single point with independent-particle optics (19 atoms, 7×7×7 k-mesh, 100 empty bands): 9.9 min on 4 vCPUs (AMD EPYC)."]}}